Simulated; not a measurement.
{"material": "amorphous Si₃₃Ge₃₂S₃₅", "family": "infrared chalcogenide glasses", "design": {"base": "Ge", "second": "Si", "second_percent": 33, "third": "S", "third_percent": 35, "fourth": null, "fourth_percent": 0}, "nominal_atomic_percent": {"Ge": 32.0, "S": 35.0, "Si": 33.0}, "method": "One cell of this glass, which learned potentials quenched from the melt and DFT then relaxed. One cell's values scatter about the glass's. The melts were cooled under a load, which was chosen to bring six trial glasses near their measured densities. So fast a quench leaves more disorder than a real glass has, and the composition may really crystallise or unmix. VASP then calculated the cells in r²SCAN+rVV10 at one k-point, without spin. A cell counts as relaxed if no force is over 0.15 eV/Å. A learned potential proposes how the ions follow a strain or a field, and directions in which it slides are pinned. That can leave one cell's modulus a fifth too high. The moduli are Voigt's averages, an upper bound. Neighbours are counted within 0.4 Å of the sum of their covalent radii but not across four-membered rings, and their means are over the atoms. The mean bond length averages each kind of bond's median. The formation energy is from the elements' crystals and molecules, whose runs had their own cutoff and k-meshes, with no correction. The electrons' responses are plain r²SCAN's. The spectrum is of independent electrons on a finer mesh, with the empty bands raised by HSE06's shift. Tauc's line is fitted where α is 100,000 to 400,000 per cm. The index is at 1550 nm, from that spectrum alone. The index leaves out the defects' absorption, below the Tauc gap or under 0.25 eV in r²SCAN. A nearly gapless cell's index can be a fifth from the others'.", "check_against_measurements": {"summary": "Against measurements on chalcogenide films and glasses, this method's mean error, and its root-mean-square error in a change, were: density 3% low and 4% (32 cases, and 1 with no value); Young's modulus 14% low and 20% (32 cases); index 7% high and 11% (18 cases); dielectric constant κ 4% high and 24% (8 cases, and 2 with no value); Tauc gap 22% low and 29% (27 cases). Over amorphous materials of all sorts, they were 1% high and 2% for 50 bond lengths, and 1% high and 13% for 53 coordination numbers. Between like materials the Tauc gap did no better than predicting no change. There were too few cases to judge dielectric constant κ. No formation energy or thermal conductivity was compared.", "properties": {"density": {"bar": "met", "least_change_taken_as_resolved": "10%"}, "Young's modulus": {"bar": "missed, with an error in a change of 20%, against a bar of 13% and 44% for predicting no change", "least_change_taken_as_resolved": "22%"}, "refractive index": {"bar": "missed, with an error in a change of 11%, against a bar of 3.5% and 22% for predicting no change", "least_change_taken_as_resolved": "13%"}, "mean bond length": {"bar": "missed, with an error in a change of 2.7% among films, against a bar of 2% and 22% for predicting no change", "least_change_taken_as_resolved": "4%"}, "mean coordination number": {"bar": "missed, with an error in a change of 13% (15% among films), against a bar of 10% and 69% for predicting no change", "least_change_taken_as_resolved": "17%"}}, "failed": {"Tauc gap, between like materials": "an error in a change of 29%, against a bar of 9% and 24% for predicting no change"}}, "atoms_in_the_cell": {"Ge": 32, "S": 35, "Si": 33}, "density_g_per_cm3": 3.017, "youngs_modulus_gpa": 45.695, "mean_coordination": 3.26, "mean_bond_length_angstrom": 2.321, "formation_energy_ev_per_atom": -0.143, "static_dielectric_constant": 10.913, "refractive_index": 3.106, "tauc_gap_ev": 1.235, "bulk_modulus_gpa": 30.585, "shear_modulus_gpa": 18.263, "electronic_dielectric_constant": 8.897, "hse06_gap_between_levels_at_gamma_ev": 0.792, "failures": [], "structure_from_the_learned_potential": {"cubic_cell_side_angstrom": 13.453, "positions_angstrom": {"Ge": [[12.486, 4.147, 0.799], [1.185, 6.958, 1.875], [2.76, 7.599, 7.085], [0.855, 10.903, 12.234], [1.958, 9.284, 8.858], [9.528, 0.044, 6.668], [12.972, 0.305, 10.651], [12.505, 2.393, 11.761], [1.251, 5.344, 3.718], [3.43, 4.233, 3.78], [12.837, 1.654, 3.495], [11.867, 11.368, 8.303], [11.973, 10.186, 11.81], [2.554, 11.689, 8.675], [12.945, 6.448, 0.195], [6.558, 12.778, 0.976], [10.362, 1.067, 0.985], [9.504, 10.799, 0.965], [10.546, 7.153, 0.821], [2.849, 12.198, 1.753], [0.61, 7.111, 11.527], [8.852, 12.852, 13.382], [4.463, 12.023, 13.294], [12.587, 4.106, 3.223], [10.402, 3.24, 13.061], [2.787, 2.066, 0.489], [2.376, 9.049, 11.391], [3.405, 0.462, 12.081], [4.87, 9.759, 12.291], [7.455, 1.426, 4.161], [5.67, 0.016, 5.46], [11.581, 7.643, 7.393]], "S": [[10.938, 7.194, 3.183], [7.626, 6.759, 7.177], [12.787, 5.907, 6.641], [0.409, 8.849, 5.067], [0.98, 1.233, 5.025], [4.116, 5.794, 7.531], [7.724, 9.442, 0.881], [4.04, 1.48, 6.153], [4.991, 9.451, 2.327], [6.083, 3.102, 1.123], [3.489, 10.786, 5.167], [5.407, 7.617, 4.724], [10.833, 4.642, 9.781], [5.66, 7.652, 10.061], [3.756, 5.085, 11.584], [8.017, 10.864, 10.335], [5.815, 9.738, 7.364], [6.984, 4.681, 10.11], [9.655, 4.608, 5.58], [0.196, 2.897, 8.17], [8.037, 1.031, 10.398], [8.777, 4.51, 2.492], [8.96, 7.596, 10.201], [3.141, 7.436, 0.81], [4.599, 1.585, 10.48], [6.225, 13.05, 7.906], [6.248, 6.349, 13.281], [7.869, 10.729, 4.159], [10.942, 1.138, 4.739], [11.632, 11.065, 3.897], [10.546, 1.339, 8.292], [10.092, 11.295, 6.982], [0.956, 5.457, 9.978], [6.095, 4.303, 5.21], [13.301, 12.823, 7.259]], "Si": [[4.976, 11.361, 8.476], [12.909, 3.943, 9.944], [11.257, 12.114, 10.55], [4.35, 9.0, 5.987], [7.333, 6.615, 9.251], [12.638, 1.025, 8.447], [6.111, 0.181, 10.078], [12.8, 10.418, 2.165], [9.642, 11.583, 3.206], [2.909, 1.942, 4.403], [4.206, 5.737, 0.141], [13.041, 9.269, 8.43], [0.449, 2.338, 0.235], [0.954, 6.841, 5.62], [4.084, 3.836, 1.454], [1.676, 12.685, 10.826], [5.676, 5.894, 11.283], [8.986, 12.639, 11.03], [5.914, 11.309, 10.629], [1.08, 9.057, 3.036], [12.781, 0.579, 1.281], [0.582, 12.028, 0.995], [5.77, 6.153, 6.249], [3.576, 0.865, 2.458], [8.052, 3.784, 4.398], [10.47, 5.171, 3.662], [11.367, 9.465, 0.556], [10.778, 6.746, 9.514], [3.17, 10.296, 3.103], [5.927, 1.261, 2.247], [12.304, 8.279, 10.415], [6.744, 10.71, 2.289], [9.519, 0.511, 3.233]]}}, "structure_relaxed_by_dft": {"cubic_cell_side_angstrom": 13.402, "positions_angstrom": {"Ge": [[12.44, 4.137, 0.921], [1.223, 6.95, 1.901], [2.678, 7.634, 7.166], [0.886, 10.778, 12.222], [1.93, 9.256, 8.973], [9.579, 0.035, 6.606], [12.91, 0.332, 10.75], [12.468, 2.507, 11.707], [1.358, 5.394, 3.79], [3.439, 4.003, 3.674], [12.835, 1.609, 3.443], [11.862, 11.283, 8.37], [11.917, 10.165, 11.798], [2.365, 11.722, 8.789], [12.915, 6.4, 0.255], [6.554, 12.688, 0.987], [10.301, 1.111, 0.914], [9.501, 10.774, 0.938], [10.508, 7.125, 0.845], [2.837, 12.137, 1.699], [0.614, 7.036, 11.53], [8.802, 12.811, 13.283], [4.478, 11.989, 13.234], [12.598, 4.084, 3.349], [10.382, 3.301, 13.026], [2.764, 2.091, 0.55], [2.4, 8.912, 11.466], [3.457, 0.51, 12.086], [4.874, 9.727, 12.227], [7.422, 1.409, 4.149], [5.641, 13.388, 5.405], [11.633, 7.544, 7.504]], "S": [[10.917, 7.184, 3.253], [7.439, 6.672, 7.04], [12.693, 5.841, 6.559], [0.342, 8.814, 5.049], [0.973, 1.183, 5.051], [3.951, 5.726, 7.476], [7.752, 9.354, 0.957], [4.051, 1.487, 6.209], [5.007, 9.447, 2.372], [6.15, 3.033, 1.051], [3.357, 10.834, 5.159], [5.191, 7.669, 4.698], [10.84, 4.558, 9.529], [5.544, 7.582, 9.948], [3.681, 5.047, 11.582], [7.881, 10.838, 10.176], [5.658, 9.782, 7.351], [6.849, 4.594, 9.982], [9.425, 4.552, 5.526], [0.434, 2.836, 8.168], [8.04, 1.057, 10.262], [8.832, 4.52, 2.384], [8.822, 7.491, 10.097], [3.203, 7.431, 0.873], [4.534, 1.625, 10.388], [6.21, 13.046, 7.818], [6.272, 6.331, 13.135], [7.894, 10.771, 4.189], [10.91, 1.209, 4.68], [11.624, 11.091, 3.883], [10.784, 1.21, 8.189], [10.223, 11.231, 6.895], [0.986, 5.518, 9.814], [5.791, 4.422, 4.86], [0.264, 12.579, 7.434]], "Si": [[4.83, 11.476, 8.373], [12.97, 3.949, 9.835], [11.184, 12.097, 10.556], [4.195, 9.053, 5.995], [7.183, 6.517, 9.125], [12.863, 0.947, 8.487], [6.08, 0.24, 10.01], [12.779, 10.399, 2.17], [9.637, 11.601, 3.166], [2.919, 1.776, 4.461], [4.245, 5.757, 0.135], [13.004, 9.197, 8.511], [0.436, 2.394, 0.232], [0.956, 6.857, 5.671], [4.189, 3.822, 1.363], [1.643, 12.68, 10.971], [5.592, 5.834, 11.182], [8.89, 12.578, 10.928], [5.777, 11.335, 10.558], [1.1, 9.043, 3.047], [12.722, 0.577, 1.195], [0.566, 11.984, 0.959], [5.54, 6.156, 6.156], [3.583, 0.816, 2.464], [7.952, 3.765, 4.186], [10.438, 5.173, 3.697], [11.35, 9.402, 0.593], [10.672, 6.656, 9.549], [3.16, 10.278, 3.096], [5.92, 1.214, 2.229], [12.208, 8.181, 10.465], [6.778, 10.663, 2.317], [9.499, 0.561, 3.165]]}}, "run_times": ["melt and quench on a learned NEP in LAMMPS, and an anneal on PET-MAD-S 1.6, 6 runs (100 atoms): 815 to 875 s each on 4 vCPUs (Intel Xeon).", "r²SCAN+rVV10 relaxation in VASP, 6 runs (100 atoms): 230 to 757 s each on 16 vCPUs (AMD EPYC, Intel Xeon).", "r²SCAN response to a field in VASP, 4 runs (100 atoms): 865 to 2,689 s each on 16 vCPUs (AMD EPYC, Intel Xeon).", "r²SCAN+rVV10 force constants in VASP, 4 runs (100 atoms): 304 to 633 s each on 16 vCPUs (AMD EPYC, Intel Xeon).", "r²SCAN+rVV10 elastic constants in VASP, 6 runs (100 atoms): 510 to 1,136 s each on 16 vCPUs (AMD EPYC, Intel Xeon).", "HSE06 levels in VASP, 4 runs (100 atoms): 85 to 141 s each on 16 vCPUs (AMD EPYC, Intel Xeon).", "r²SCAN optical spectrum in VASP, 4 runs (100 atoms): 322 to 593 s each on 16 vCPUs (AMD EPYC, Intel Xeon)."]}